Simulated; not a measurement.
{"formula": "LiSrGdTe3", "space_group": "Cmcm", "property": "altermagnetism and spin splitting", "method": {"name": "r²SCAN+rVV10", "program": "dft", "known_error": "Its classing of a given order agreed with a second analysis for all 137 antiferromagnets in our tests, so it is as sure as the calculated order and structure."}, "notes": ["These values belong to the calculated collinear order, which may well not be the real one, and another order would have others.", "The values leave out spin–orbit coupling.", "The remaining notes are on the crystal's structure and ground state.", "The gap in r²SCAN+rVV10 is typically 20 to 30% too narrow, by our tests.", "With spin–orbit coupling a gap in r²SCAN+rVV10 is usually too narrow, so it needn't be nearer the real one than the gap without.", "r²SCAN+rVV10 can choose the wrong magnetic order, or give one to a crystal that really has none."], "caution": "The crystal's structure or ground state is in some doubt; see the notes after the results.", "structure": {"cell": {"a": 4.448, "b": 14.516, "c": 11.465}, "sites": [["Li", "4c", 0, 0.4765, 0.25], ["Sr", "4c", 0, 0.7542, 0.25], ["Gd", "4a", 0, 0, 0], ["Te", "4c", 0, 0.0838, 0.25], ["Te", "8f", 0, 0.3595, 0.0644]], "relaxed_in": "r²SCAN+rVV10", "starting_structure": "a calculated one from the Open Quantum Materials Database"}, "values": {"is_altermagnet": false, "largest_spin_moment_within_a_sphere_μB": 7.03, "best_other_order_less_best_altermagnet_meV_per_magnetic_atom": -0.5}, "ground_state": {"method": "r²SCAN+rVV10", "program": "dft", "energy_above_hull_meV_per_atom": 23, "magnetic_order": "antiferromagnetic"}, "notes_on_the_results": {"notes": ["In the calculated order, spins are opposed in all of the Gd–Gd pairs at 4.45 Å and in all at 5.73 Å. The real crystal's pattern can be another.", "It isn't an altermagnet, since a translation takes one spin's atoms to the other's, which makes the two spins' bands the same at every k-point. Of the orders that were searched, the best altermagnet lies 0.5 meV per Gd higher. That compares the best order of each sort on the structure and k-points of the search's rougher runs, and so leaves out what each gains by relaxing.", "The remaining notes are on the crystal's structure and ground state.", "The ground state's band edges weren't searched for again with spin–orbit coupling, so its gap with that may be too wide."]}}